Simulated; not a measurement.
{"formula": "K2TlSbCl6", "space_group": "R3", "property": "effective masses", "method": {"name": "r²SCAN+rVV10 without spin–orbit coupling or phonons, as the bare bands' conductivity masses, averaged over each edge's carriers at 300 K", "program": "The DFT code and BoltzTraP2 26.3.1", "known_error": "Without spin–orbit coupling, masses in compounds of Tl, Pb, Bi, Po or At can be far off, and in our tests on two lead chalcogenides were about four times the measured ones or more."}, "notes": ["A carrier's mass is the harmonic mean over directions.", "The distance to the next band is the least at one k-point, among the states within 0.1 eV of the edge.", "Spin–orbit coupling on its heavy atoms can change the masses markedly.", "The remaining notes are on the crystal's structure and ground state.", "Without spin–orbit coupling, the gap in r²SCAN+rVV10 of a halide of Tl or Pb is typically about 10% too narrow.", "With spin–orbit coupling a gap in r²SCAN+rVV10 is usually too narrow, so it needn't be nearer the real one than the gap without."], "structure": {"cell": {"a": 7.738, "c": 18.75}, "sites": [["K", "3a", 0, 0, 0], ["K", "3a", 0, 0, 0.486], ["Tl", "3a", 0, 0, 0.2141], ["Sb", "3a", 0, 0, 0.7046], ["Cl", "9b", 0.0051, 0.388, 0.4437], ["Cl", "9b", 0.0775, 0.6827, 0.2854]], "relaxed_in": "r²SCAN+rVV10", "starting_structure": "a calculated one from the Alexandria database"}, "values": {"electron_mass_mₑ": 1.5, "electron_masses_by_direction_mₑ": {"in the ab plane": 1.7, "along c": 1.2}, "electron_density_of_states_mass_mₑ": 4.2, "effective_density_of_conduction_states_at_300_K_per_cm3": 2.2e+20, "conduction_bottom_at": "Γ", "distance_to_the_next_conduction_band_eV": 0.0, "hole_mass_mₑ": 0.61, "hole_masses_by_direction_mₑ": {"in the ab plane": 0.57, "along c": 0.71}, "hole_density_of_states_mass_mₑ": 0.59, "effective_density_of_valence_states_at_300_K_per_cm3": 1.1e+19, "valence_top_at": "Γ", "distance_to_the_next_valence_band_eV": 1.45}, "ground_state": {"method": "r²SCAN+rVV10", "program": "dft", "energy_above_hull_meV_per_atom": 48, "magnetic_order": "none"}, "notes_on_the_results": {"notes": ["Two bands meet at the conduction bottom, to within 5 meV."]}, "run_times": {"this_property": ["r²SCAN+rVV10 single point with band energies, 2 runs (10 atoms, 3×3×3 k-mesh): 13 s (bands at 1 k-point) and 19 s (bands at 30 k-points) on 4 vCPUs (Intel Xeon).", "r²SCAN+rVV10 single point with band energies, 5 runs (10 atoms, 3×3×3 k-mesh): from 11 s (bands at 216 k-points) to 31 s (bands at 320 k-points) on 16 vCPUs, summing to 85 s.", "BoltzTraP2, band interpolation and Boltzmann transport (10 atoms, 4 bands, 563 irreducible k-points): 22 s on 4 vCPUs (AMD EPYC).", "Together these used 26 vCPU-minutes."]}}